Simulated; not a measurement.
{"property": "adsorption energy", "adsorbate": "NH2", "adsorbate_name": "amino radical", "adsorbate_formula": "H2N", "surface": "graphite(0001)", "series": ["Adsorption of NHx on graphite(0001), changing the number of H", "Adsorption of the radicals CH3, NH2, OH and F on graphite(0001), changing the element", "Adsorption of NH2 on layered materials, changing the material"], "definition": "The energy of the slab with one adsorbate, less those of the relaxed clean slab and the free adsorbate, so that a negative one means binding. It has no zero-point, thermal or spin–orbit term.", "method": "Plane-wave PAW DFT, with a dipole correction and Gaussian smearing of 0.2 eV, extrapolated to none. r²SCAN+rVV10 relaxed the slabs at a cutoff of 570 eV with a shifted 3×3 mesh. rev-vdW-DF2 and RPBE-D3 are self-consistent single points on those structures, at 510 eV. D3 is the dftd3 library's, with zero damping for RPBE. The free adsorbate is in a box, at Γ with 0.01 eV of smearing. The DFT code's cutoffs are the middle of a smooth edge, and its single points have its search for lower electronic states. Its runs with the adsorbate are spin-polarised, with a free moment.", "slab": "The slab was cut from the bulk crystal, with 3 sheets. The lowest 2 are held. Its cell has 150 C, and one adsorbate on one side, which is 0.77 per nm².", "search": "The learned potential PET-MAD with D3 and another learned potential proposed poses from 208 starts and 24 further moves. DFT took a few steps in 8 trials, and went on to relax 5. The search was for the whole molecule, and didn't look for its reactions, whose products may lie much lower. Starts were put in contact, so a barrier may lie between the gas and a structure here.", "known_errors": "Against 9 measured energies of hydrocarbons, N₂ and CO on graphite or graphene, r²SCAN+rVV10 passed our check. It missed them by 0.01 eV on average (3% of their mean), and changes between like cases by 0.02 eV (7%). The other methods' errors in the energies were 6% in rev-vdW-DF2 and 6% in RPBE-D3. None of those adsorbates was a radical or a reactive fragment, so this case counts as unchecked. In 76 adsorptions of molecules on silicon and, less often, its oxide and nitride, mostly weak ones, the mean differences from our values corrected to CCSD(T) were 8% (0.05 eV) for r²SCAN+rVV10, 10% for rev-vdW-DF2, 12% for ωB97M-V, 15% for RPBE-D3 and 17% for HSE06-D3. In 70 random cases, two searches that were at least as thorough as this one differed by over 0.05 eV in five (by up to 1.2 eV, or about 50%), and in a sixth only one of them found a minimum with the molecule whole. So a lower structure is missed in a few per cent or more. In 25 cases, 1.3 to 2 times the area moved the energy by 0.02 eV on average (1%), and 0.19 at most. In 27 cases on nine crystalline faces, a slab half as thick again moved it by 0.01 eV on average (1%) and 0.08 at most, but on rutile TiO₂(110) the thickness moved it by up to 0.3 eV (12%).", "adsorption_energy_eV": {"r²SCAN+rVV10": -0.16, "rev-vdW-DF2": -0.16, "RPBE-D3": -0.15}, "agreement": "The 3 functionals agree on the sign. They span 0.01 eV, or 6% of r²SCAN+rVV10's value.", "in_r²SCAN+rVV10": {"geometry": {"about": "A bond here is a distance within 0.4 Å of the sum of two covalent radii, or 0.3 Å with H.", "binding": "No atom of it is within bonding distance of the surface, and it has no ordinary hydrogen bond.", "pair_that_comes_nearest_to_a_bond_ang": {"adsorbate N to surface C": 2.99}, "height_of_its_lowest_N_over_the_outermost_C_ang": 2.93, "its_most_changed_bonds_free_and_adsorbed_ang": {"N–H": [[1.026, 1.027], [1.026, 1.027]]}, "largest_move_in_the_slab_but_for_H_ang": {"C": 0.08}, "shortest_distance_to_its_periodic_images_ang": 10.74}, "parts_of_the_energy_eV": {"straining_the_slab": 0.0, "straining_the_adsorbate": 0.0, "joining_the_two_in_those_shapes": -0.16}, "rVV10's_term_within_the_whole_eV": -0.09, "bader_charges_e": {"net_on_the_adsorbate's_atoms": -0.01}, "dipole_of_the_free_adsorbate_debye": 1.77, "work_function_clean_and_covered_eV": [4.29, 4.34], "moments_muB": {"free_adsorbate": 1.0, "clean_slab": 0.0, "slab_with_the_adsorbate": 1.0, "of_which_on_the_adsorbate_by_hirshfeld": 0.95}, "vibrations": {"about": "Harmonic and unscaled. The slab is fixed. Modes against the surface are rough, and those under 100 cm⁻¹ aren't listed.", "free_per_cm": [3455, 3361, 1531], "adsorbed_per_cm": [3444, 3349, 1525, 283, 194, 101], "change_of_zero_point_energy_on_adsorption_eV": 0.04}, "other_relaxed_structures": [{"binding": "Its N is bonded to 1 C of the surface.", "closest_bonds": ["adsorbate N (which had bonds to 2 H) to surface C (which had bonds to 3 C), 1.51 Å"], "energy_from_the_same_zero_eV": -0.16}], "structure": {"about": "In Å, from the slab's nearest atom, with z along the outward normal.", "cell_ang": [[12.274, 0.0, 0.0], [-6.137, 10.629, 0.0], [0.0, 0.0, 24.0]], "adsorbate": ["N -0.98 0.23 2.94", "H -1.58 1.06 2.94", "H -0.03 0.62 2.90"], "nearest_atoms_of_the_slab": ["C 0.00 0.00 0.00", "C -1.23 0.71 0.00", "C -1.23 2.13 0.01", "C 1.23 0.71 0.01", "C -2.45 0.00 0.00", "C 1.23 2.13 0.01", "C 0.00 -1.42 0.01", "C -2.45 2.84 0.01", "C -3.68 0.71 0.01", "C 0.00 2.84 0.01", "C -2.45 -1.42 0.01", "C -3.68 2.13 0.01", "C -1.23 -2.12 0.01", "C 2.46 0.00 0.01"]}}, "orbital_levels_from_the_vacuum_eV": {"about": "An empty level within 1.2 eV of the vacuum is left out.", "r²SCAN+rVV10": {"free_adsorbate": {"highest_filled": -7.51, "lowest_empty": -3.56}}}, "runs_below": "They are those on the slab with its adsorbate, and any that ran out of memory. The references' had like inputs, and are left out with their warnings. The first steps were stopped after six on purpose, which the DFT code can call a failure.", "run_times": ["relaxations with a learned potential, and not DFT (153 atoms): 12 s on one shared H100.", "search for poses with the learned potential PET-MAD-S 1.6.0 and D3 (153 atoms): 1,754 s on 16 vCPUs (AMD EPYC).", "r²SCAN+rVV10 first steps from several poses in the DFT code, 2 runs (153 atoms): 1,324 to 4,027 s each on 16 vCPUs (Intel Xeon).", "r²SCAN+rVV10 relaxation, 5 runs (153 atoms): 439 to 4,110 s each on 16 vCPUs (AMD EPYC, Intel Xeon).", "r²SCAN+rVV10 forces at displaced structures, for vibrations, in the DFT code, 2 runs (153 atoms): 2,644 to 2,704 s each on 16 vCPUs (AMD EPYC, Intel Xeon).", "r²SCAN+rVV10 single point, 4 runs (153 atoms): 217 to 1,479 s each on 16 vCPUs (AMD EPYC, Intel Xeon).", "rev-vdW-DF2 and RPBE single points (153 atoms): 471 s on 16 vCPUs (Intel Xeon)."]}